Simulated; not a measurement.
{"material": "amorphous SiO₂/largely crystalline HfO₂ with an oxide layer of 75% Th and 25% Ba", "family": "dipole layers between amorphous silica and largely crystalline hafnia", "design": {"dopant": "Th", "codopant": "Ba", "share": 25}, "added_cations_1e14_per_cm2": {"Ba": 1.81, "Th": 5.44}, "method": "Learned potentials made this structure. NEP89 quenched the two films, and PET-MAD relaxed them, and then, with every mass set to 25 u, melted the middle of the stack at 5000 K, held it at 3200 K for 4.5 ps, cooled it to 1400 K in 9 ps and then to 100 K, and relaxed it. r²SCAN at 500 eV (PAW, Γ point, dipole correction) then relaxed it for up to 12 steps, towards 0.12 eV/Å. Atoms tagged 0 stayed where the potentials put them, and those tagged 2 moved as one body. The undoped stacks' and crystalline oxides' values were calculated beforehand in the DFT code, with the same PAW files. A threshold shift is the vacuum step of a blank, which is the same stack with a layer of HfO₂, less this stack's.", "check_against_measurements": "This method missed its check: for six elements, differences between mean shifts were 0.32 V off, where 0.25 was allowed and predicting no change gives 0.44. That supports a large change's direction, and not its size. The other quantities are unchecked. No measured shift was compared for Ba. No measured shift was compared for Th.", "limits": "There is no silicon channel, gate metal or fixed charge, and the layer was put at the interface by hand. The potentials have no explicit long-range electrostatics. PET-MAD's energies favour large dipoles more than r²SCAN's do, so it probably exaggerates differences between layers. The slab's free faces can set its gap. The melt's height is fixed by an assumed volume for each oxide, which the added thickness mostly repeats.", "note": "This is one small glass. Its step scatters from glass to glass by 0.6 to 1.2 V, depending on the layer, so only the mean of many is a prediction. A state's shares are as the DFT code divides it among the atoms, and another division would give other shares.", "zero_of_the_shifts": "The blank only adds HfO₂ to HfO₂, which should shift nothing, yet its vacuum step lies 0.26 ± 0.05 V from that of the stack with no layer, for an unknown cause. So the zero of these shifts is unsure by about that much, and those from the blank were mostly more negative than the measured ones.", "threshold_shift_of_all_cells_V": {"mean": -0.793, "standard_error": 0.072, "cells": 128, "mean_from_the_stack_with_no_layer": -0.529}, "r2SCAN": {"vacuum_step_hafnia_less_silica_eV": -1.48, "slab_gap_eV": 4.16, "highest_filled_state_shares": {"O": 0.94, "Si": 0.04, "Hf": 0.0, "Th": 0.0, "Ba": 0.02}, "lowest_empty_state_shares": {"O": 0.4, "Si": 0.0, "Hf": 0.6, "Th": 0.0, "Ba": 0.0}, "threshold_shift_V": -0.201, "largest_force_left_eV_per_angstrom": 0.101, "dopants": {"Ba": {"effective_coordination_number": 4.87, "oxygen_bond_angstrom": 2.702, "share_of_its_oxygens_on_Si": 0.33, "share_of_its_oxygens_on_Hf": 0.67}, "Th": {"effective_coordination_number": 5.58, "oxygen_bond_angstrom": 2.328, "share_of_its_oxygens_on_Si": 0.34, "share_of_its_oxygens_on_Hf": 0.69}}, "Si_O_Si_bridges": 42, "oxygens_on_one_Si": 12, "O_O_bonds": 0}, "structure_from_the_learned_potentials": {"cell_angstrom": [10.5, 10.5, 30.0], "elements": "O O Si O O Si O Si Si O O O Si O O O O O O O O O O Si O O O O O Si Si O Si Si O O O O Si O O O O Si Si O Si Si Si O O Si Si O Si O O O Si O O O Si O Si O O Si O O O Si O O Hf O O O Hf O Hf O O O O O O Hf O O Hf O O O O O Hf O Hf O Hf O Hf O Hf Hf O Hf Hf Hf O Hf O O Hf O O Hf O Hf O Hf O O O O O O O O Hf Hf O Hf O O O O Hf O Hf O O O Th O Th O O O O O O Ba Th Th Ba Th O O O O O O O Th", "tags": "1011100100000111101111000110011001011110001000101000001011010010000110101212212112111221121111211222112222122221212121221122122111121112222112121111111111111111111111", "positions_angstrom": [[6.767, 7.182, 11.261], [4.267, 9.809, 8.841], [2.368, 2.842, 10.599], [9.915, 3.346, 13.694], [1.027, 2.862, 11.617], [1.011, 0.326, 6.794], [6.202, 9.382, 6.92], [7.84, 0.285, 12.228], [4.406, 6.244, 7.262], [1.91, 1.123, 5.692], [3.037, 5.492, 7.653], [6.726, 3.792, 5.233], [10.164, 8.204, 6.681], [1.086, 6.476, 10.111], [9.28, 0.592, 12.847], [1.698, 10.419, 13.036], [9.033, 3.742, 11.197], [7.624, 4.59, 7.651], [2.258, 9.381, 10.54], [6.716, 10.472, 13.339], [3.63, 3.323, 11.386], [2.655, 1.338, 10.01], [8.337, 10.475, 7.911], [10.288, 6.881, 9.222], [7.386, 8.302, 8.96], [1.891, 3.836, 9.384], [7.985, 9.565, 11.155], [5.408, 3.419, 7.514], [9.9, 5.67, 8.216], [2.088, 9.167, 12.138], [6.693, 6.602, 12.766], [10.489, 1.35, 7.499], [3.357, 1.663, 6.219], [1.198, 6.463, 11.722], [8.288, 2.269, 6.579], [0.155, 5.39, 12.41], [2.681, 6.017, 12.222], [3.052, 6.898, 14.719], [7.84, 8.109, 10.48], [9.252, 4.658, 5.729], [2.946, 2.609, 7.5], [0.332, 9.541, 6.068], [7.414, 7.604, 13.798], [2.288, 4.052, 7.828], [7.985, 3.82, 6.261], [8.599, 2.178, 9.215], [7.918, 2.852, 10.467], [4.647, 9.438, 7.3], [2.79, 10.367, 9.37], [0.233, 6.815, 6.046], [1.908, 10.267, 8.018], [6.268, 4.406, 8.504], [8.918, 1.454, 7.817], [4.84, 5.424, 5.897], [8.258, 0.58, 17.117], [10.433, 8.205, 8.295], [0.965, 7.958, 12.324], [6.647, 3.791, 9.973], [7.622, 9.087, 7.574], [9.201, 7.223, 10.385], [4.16, 0.255, 6.447], [5.475, 5.844, 8.471], [10.317, 3.767, 12.18], [4.175, 7.852, 7.053], [10.364, 5.351, 6.684], [8.543, 8.26, 6.521], [1.026, 4.237, 6.827], [3.594, 6.956, 13.193], [5.105, 6.377, 13.132], [4.233, 2.712, 5.303], [7.319, 1.7, 11.455], [5.255, 3.833, 5.918], [4.217, 9.716, 15.296], [6.799, 0.777, 24.707], [7.115, 2.576, 20.734], [6.802, 4.277, 24.717], [1.548, 0.775, 24.708], [5.646, 0.935, 21.083], [2.843, 9.518, 24.338], [4.953, 4.359, 17.331], [7.157, 6.063, 20.512], [9.569, 2.525, 22.948], [8.235, 6.84, 16.249], [10.135, 4.567, 16.402], [4.138, 1.544, 17.501], [9.241, 7.777, 24.76], [6.847, 6.024, 22.755], [4.425, 0.97, 19.423], [8.256, 4.22, 20.598], [6.844, 9.527, 22.75], [4.569, 4.311, 19.363], [0.39, 0.758, 21.143], [2.748, 7.963, 20.597], [5.738, 7.674, 21.06], [6.848, 2.533, 22.753], [6.696, 0.595, 16.533], [1.439, 6.136, 20.588], [1.596, 6.021, 22.755], [2.846, 2.521, 24.341], [6.8, 7.778, 24.708], [1.289, 9.473, 20.568], [0.29, 7.729, 21.16], [8.095, 9.524, 24.334], [4.316, 9.52, 22.948], [0.182, 0.775, 23.234], [8.096, 2.523, 24.338], [7.147, 4.27, 15.93], [8.096, 6.024, 24.34], [2.845, 6.019, 24.343], [0.181, 7.774, 23.234], [3.989, 7.771, 24.765], [6.522, 5.896, 17.083], [3.994, 4.269, 24.767], [1.773, 10.322, 15.901], [5.43, 7.771, 23.237], [5.678, 4.38, 21.043], [4.318, 6.021, 22.954], [2.486, 8.44, 16.004], [1.548, 7.771, 24.71], [0.185, 4.274, 23.238], [2.679, 0.412, 20.083], [4.268, 7.757, 19.383], [9.24, 0.771, 24.759], [9.567, 9.525, 22.942], [5.026, 2.258, 15.155], [3.988, 0.766, 24.761], [1.598, 2.531, 22.754], [5.638, 6.201, 19.022], [0.708, 4.23, 21.03], [3.107, 5.634, 19.515], [6.106, 2.628, 16.783], [5.435, 4.273, 23.242], [3.461, 2.815, 20.061], [1.549, 2.324, 20.559], [8.27, 1.091, 20.399], [4.321, 2.524, 22.954], [1.594, 9.522, 22.751], [9.244, 4.272, 24.761], [5.43, 0.771, 23.235], [8.272, 2.164, 17.564], [3.434, 1.074, 15.722], [1.551, 4.274, 24.716], [5.192, 9.583, 19.138], [9.568, 6.024, 22.951], [0.283, 1.077, 14.382], [7.387, 5.166, 13.035], [9.608, 3.952, 18.559], [5.958, 2.583, 18.997], [3.505, 8.49, 12.664], [0.74, 7.479, 16.222], [2.07, 2.384, 15.115], [8.254, 9.81, 18.152], [7.958, 5.617, 18.508], [5.457, 3.28, 12.828], [8.958, 5.371, 14.736], [6.395, 9.174, 15.157], [2.227, 4.825, 16.327], [7.275, 9.613, 20.379], [0.542, 9.184, 18.802], [8.285, 7.647, 20.081], [5.65, 7.477, 16.367], [9.248, 0.227, 15.9], [0.858, 2.681, 18.766], [0.326, 5.965, 18.915], [3.215, 7.934, 17.717], [9.726, 7.756, 17.896]]}, "structure_after_r2SCAN": {"cell_angstrom": [10.5, 10.5, 30.0], "elements": "O O Si O O Si O Si Si O O O Si O O O O O O O O O O Si O O O O O Si Si O Si Si O O O O Si O O O O Si Si O Si Si Si O O Si Si O Si O O O Si O O O Si O Si O O Si O O O Si O O Hf O O O Hf O Hf O O O O O O Hf O O Hf O O O O O Hf O Hf O Hf O Hf O Hf Hf O Hf Hf Hf O Hf O O Hf O O Hf O Hf O Hf O O O O O O O O Hf Hf O Hf O O O O Hf O Hf O O O Th O Th O O O O O O Ba Th Th Ba Th O O O O O O O Th", "tags": "1011100100000111101111000110011001011110001000101000001011010010000110101212212112111221121111211222112222122221212121221122122111121112222112121111111111111111111111", "positions_angstrom": [[6.767, 7.195, 11.241], [4.267, 9.809, 8.841], [2.364, 2.838, 10.596], [9.926, 3.398, 13.684], [1.022, 2.866, 11.614], [1.011, 0.326, 6.794], [6.202, 9.382, 6.92], [7.884, 0.312, 12.233], [4.406, 6.244, 7.262], [1.91, 1.123, 5.692], [3.037, 5.492, 7.653], [6.726, 3.792, 5.233], [10.164, 8.204, 6.681], [1.105, 6.491, 10.094], [9.328, 0.626, 12.84], [1.745, 10.457, 12.99], [9.044, 3.772, 11.174], [7.624, 4.59, 7.651], [2.258, 9.37, 10.516], [6.76, 10.529, 13.351], [3.627, 3.326, 11.374], [2.648, 1.337, 10.003], [8.337, 10.475, 7.911], [10.288, 6.881, 9.222], [7.386, 8.302, 8.96], [1.881, 3.83, 9.379], [7.996, 9.579, 11.164], [5.408, 3.419, 7.514], [9.9, 5.67, 8.216], [2.111, 9.184, 12.115], [6.708, 6.634, 12.753], [10.489, 1.35, 7.499], [3.357, 1.663, 6.219], [1.229, 6.489, 11.705], [8.288, 2.269, 6.579], [0.179, 5.413, 12.374], [2.7, 6.048, 12.233], [3.127, 6.973, 14.727], [7.848, 8.127, 10.479], [9.252, 4.658, 5.729], [2.946, 2.609, 7.5], [0.332, 9.541, 6.068], [7.408, 7.666, 13.76], [2.288, 4.052, 7.828], [7.985, 3.82, 6.261], [8.599, 2.178, 9.215], [7.931, 2.865, 10.462], [4.647, 9.438, 7.3], [2.792, 10.369, 9.366], [0.233, 6.815, 6.046], [1.908, 10.267, 8.018], [6.268, 4.406, 8.504], [8.918, 1.454, 7.817], [4.84, 5.424, 5.897], [8.352, 0.701, 17.093], [10.433, 8.205, 8.295], [0.984, 7.979, 12.314], [6.653, 3.794, 9.971], [7.622, 9.087, 7.574], [9.21, 7.236, 10.389], [4.16, 0.255, 6.447], [5.475, 5.844, 8.471], [10.323, 3.795, 12.161], [4.175, 7.852, 7.053], [10.364, 5.351, 6.684], [8.543, 8.26, 6.521], [1.026, 4.237, 6.827], [3.627, 6.992, 13.188], [5.126, 6.385, 13.114], [4.233, 2.712, 5.303], [7.347, 1.718, 11.454], [5.255, 3.833, 5.918], [4.322, 9.824, 15.289], [6.969, 0.931, 24.678], [7.238, 2.71, 20.704], [6.972, 4.43, 24.688], [1.718, 0.929, 24.679], [5.792, 1.082, 21.052], [3.013, 9.671, 24.31], [5.076, 4.502, 17.317], [7.318, 6.216, 20.492], [9.739, 2.678, 22.919], [8.311, 7.035, 16.195], [10.233, 4.705, 16.378], [4.232, 1.672, 17.477], [9.41, 7.93, 24.731], [7.017, 6.177, 22.727], [4.549, 1.111, 19.39], [8.387, 4.354, 20.532], [7.014, 9.68, 22.721], [4.718, 4.453, 19.356], [0.538, 0.914, 21.116], [2.895, 8.125, 20.546], [5.896, 7.827, 21.031], [7.018, 2.687, 22.725], [6.791, 0.732, 16.516], [1.587, 6.286, 20.549], [1.766, 6.175, 22.727], [3.016, 2.674, 24.313], [6.97, 7.932, 24.68], [1.428, 9.625, 20.521], [0.452, 7.875, 21.134], [8.265, 9.677, 24.305], [4.486, 9.673, 22.919], [0.352, 0.928, 23.205], [8.266, 2.676, 24.309], [7.287, 4.398, 15.933], [8.266, 6.177, 24.312], [3.014, 6.172, 24.314], [0.351, 7.927, 23.206], [4.159, 7.924, 24.737], [6.654, 6.035, 17.077], [4.164, 4.423, 24.739], [1.862, 10.441, 15.856], [5.6, 7.925, 23.209], [5.829, 4.521, 21.033], [4.488, 6.175, 22.926], [2.592, 8.565, 15.98], [1.717, 7.924, 24.682], [0.354, 4.428, 23.209], [2.806, 0.575, 20.046], [4.405, 7.885, 19.333], [9.41, 0.925, 24.73], [9.737, 9.679, 22.914], [5.128, 2.393, 15.139], [4.158, 0.919, 24.732], [1.768, 2.684, 22.726], [5.804, 6.325, 19.014], [0.853, 4.382, 21.014], [3.274, 5.795, 19.506], [6.211, 2.767, 16.754], [5.605, 4.427, 23.213], [3.615, 2.963, 20.06], [1.702, 2.478, 20.523], [8.398, 1.244, 20.352], [4.49, 2.677, 22.926], [1.764, 9.676, 22.723], [9.414, 4.426, 24.733], [5.6, 0.925, 23.207], [8.401, 2.281, 17.547], [3.537, 1.19, 15.699], [1.721, 4.427, 24.687], [5.32, 9.726, 19.13], [9.738, 6.178, 22.923], [0.382, 1.154, 14.346], [7.434, 5.215, 13.034], [9.732, 4.085, 18.529], [6.076, 2.726, 18.962], [3.53, 8.516, 12.636], [0.838, 7.623, 16.205], [2.169, 2.489, 15.072], [8.333, 9.919, 18.117], [8.147, 5.818, 18.469], [5.494, 3.315, 12.786], [9.027, 5.463, 14.712], [6.51, 9.242, 15.182], [2.327, 4.922, 16.392], [7.392, 9.752, 20.361], [0.626, 9.353, 18.787], [8.438, 7.804, 20.094], [5.703, 7.587, 16.431], [9.334, 0.338, 15.872], [1.034, 2.868, 18.725], [0.489, 6.088, 18.871], [3.303, 8.112, 17.712], [9.834, 7.871, 17.87]]}, "run_times": ["melt and quench of 2 cells with the learned potential PET-MAD, 64 runs (166 atoms): 2,287 to 4,981 s each on 4 vCPUs (AMD EPYC, Intel Xeon).", "r²SCAN relaxation, 128 runs (166 atoms): 161 to 1,592 s each on 16 vCPUs (AMD EPYC, Intel Xeon).", "HSE06 single point, 4 runs (166 atoms): 442 to 631 s each on 16 vCPUs (AMD EPYC)."]}